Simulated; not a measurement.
{"formula": "KLiZnCl4", "space_group": "P2_1/m", "property": "refractive index and optical absorption", "method": {"name": "r²SCAN+rVV10 by independent particles, moved to HSE06's gap, without excitons, local fields, phonons or spin–orbit coupling", "program": "dft", "known_error": "In our tests on 54 crystals with direct gaps over 1.2 eV, it missed the refractive index measured below the gap by 3% on average, while Abbe numbers were about a quarter too high, and absorption near the edge was often only half the measured."}, "notes": ["The onsets rest on HSE06's gap, which is too narrow in such halides, and leave out excitons, which lower a real edge and so take back part of that error. In our tests on five, that gap lay from 1.5 eV under the measured edge of absorption to 0.3 above it.", "The remaining notes are on the crystal's structure and ground state.", "The gap of a halide in r²SCAN+rVV10 is typically 25 to 35% too narrow, by our tests."], "values": {"refractive_index_at_long_wavelengths": 1.67, "electronic_permittivity": 2.77, "refractive_index_at_589_nm": 1.69, "refractive_index_at_589_nm_by_polarisation": {"along b": 1.67, "at 9° from a": 1.69, "nearly perpendicular to the ab plane": 1.7}, "birefringence_at_long_wavelengths": 0.027, "birefringence_at_589_nm": 0.028, "abbe_number": 47, "onset_of_direct_absorption_at_1_per_μm_eV": 6.03, "onset_above_band_gap_eV": 0.08, "onset_of_direct_absorption_at_10_per_μm_eV": 6.72, "direct_absorption_at_589_nm_per_μm": 0, "efficiency_of_an_ideal_solar_cell_0.5_μm_thick_by_direct_absorption_percent": 0.0}, "structure": {"cell": {"a": 6.048, "b": 6.844, "c": 8.392, "beta": 105.13}, "sites": [["K", "2e", 0.2296, 0.25, 0.0579], ["Li", "2e", 0.1401, 0.25, 0.4995], ["Zn", "2e", 0.7621, 0.25, 0.6787], ["Cl", "2e", 0.5016, 0.25, 0.4371], ["Cl", "2e", 0.6522, 0.25, 0.9126], ["Cl", "4f", 0.0321, 0.0051, 0.708]], "relaxed_in": "r²SCAN+rVV10", "starting_structure": "a calculated one from the Alexandria database"}, "ground_state": {"method": "r²SCAN+rVV10", "program": "dft", "energy_above_hull_meV_per_atom": 35, "magnetic_order": "none"}, "notes_on_the_results": {"notes": ["Every transition is moved up by 0.86 eV, which makes the least direct gap 5.95 eV, as in HSE06. That is also its band gap.", "The transition across r²SCAN+rVV10's least direct gap, at Γ, is allowed: its Kane energy 2|p|²/m is 1.76 eV, as a mean over polarisations.", "Some polarisation reaches 1 per μm at 5.96 eV, and at 6.41 eV all of them do, a spread of 0.45 eV. The first polarisation lies along b and the last at 27° from c, 90° apart.", "Up to 13 eV, the mean ε₂, smoothed by 0.1 eV, has peaks of 1.8 at 7.8 eV and 4.7 at 9.4 eV."]}, "run_times": {"this_property": ["HSE06 single point with band energies (14 atoms, 3×3×3 k-mesh, bands at 7 k-points): 31 s on 16 vCPUs (Intel Xeon).", "r²SCAN+rVV10 single point with independent-particle optics (14 atoms, 48 k-points, 24-point k-mesh for the optics, 114 bands, k·p interpolation between the k-points): 76 s on 4 vCPUs (Intel Xeon).", "r²SCAN+rVV10 single point with independent-particle optics (14 atoms, 48 k-points, 1 k-point for the optics, 36 empty bands): 41 s on 4 vCPUs (Intel Xeon).", "Together these used 16 vCPU-minutes."]}}